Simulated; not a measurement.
{"formula": "BiSc(PO4)2", "space_group": "P-3m1", "property": "refractive index and optical absorption", "method": {"name": "r²SCAN with spin–orbit coupling, by independent particles, with the shift that would give HSE06's gap without the coupling, and without excitons, local fields or phonons", "program": "dft", "known_error": "In our tests it missed 15 measured gaps of compounds of Tl, Pb or Bi by 0.4 eV on average, mostly too low, and eight refractive indices were 4% too high."}, "notes": ["Each transition is smeared by 0.1 eV, which limits how well an onset is placed.", "The remaining notes are on the crystal's structure and ground state.", "With spin–orbit coupling a gap in r²SCAN is usually too narrow, so it needn't be nearer the real one than the gap without."], "values": {"refractive_index_at_long_wavelengths": 1.9, "electronic_permittivity": 3.61, "refractive_index_at_589_nm": 1.95, "refractive_index_at_589_nm_by_polarisation": {"across c": 1.93, "along c": 1.97}, "birefringence_at_long_wavelengths": 0.045, "birefringence_at_589_nm": 0.04, "abbe_number": 26, "onset_of_direct_absorption_at_1_per_μm_eV": 4.25, "onset_above_band_gap_eV": 0.03, "onset_of_direct_absorption_at_10_per_μm_eV": 4.4, "direct_absorption_at_589_nm_per_μm": 0, "efficiency_of_an_ideal_solar_cell_0.5_μm_thick_by_direct_absorption_percent": 0.0}, "structure": {"cell": {"a": 5.178, "c": 6.727}, "sites": [["Bi", "1a", 0, 0, 0], ["Sc", "1b", 0, 0, 0.5], ["P", "2d", "1/3", "2/3", 0.2148], ["O", "2d", "1/3", "2/3", 0.9895], ["O", "6i", 0.1716, 0.8284, 0.2932]], "relaxed_in": "r²SCAN", "starting_structure": "a calculated one from the Alexandria database"}, "ground_state": {"method": "r²SCAN", "program": "dft", "energy_above_hull_meV_per_atom": 93, "magnetic_order": "none"}, "notes_on_the_results": {"notes": ["Every transition is moved up by 1.02 eV, which without the coupling would make the least direct gap 5.24 eV, as in HSE06. The coupling narrows r²SCAN's least direct gap by 1.03 eV, to 3.19 eV, which the shift makes 4.22 eV. The band gap is taken as 4.22 eV too, since the change in r²SCAN's would leave the one in HSE06 at 4.26 eV, above that direct gap.", "The polarisations' onsets lie close together: their spread, from where one reaches 1 per μm to where all do, is 0.06 eV.", "Up to 11 eV, the mean ε₂, smoothed by 0.1 eV, has 5 peaks, of which the lowest in energy and the most prominent are 1.9 at 4.8 eV, 3.4 at 5.6 eV, 3.9 at 8.7 eV and 2.3 at 10.3 eV.", "Without the coupling, by the same functional and shift, absorption would reach 1 per μm at 5.24 eV, which is 0.07 eV above its band gap of 5.17 eV; the spread between polarisations would be 0.16 eV; the index at 589 nm would be 1.90; the Abbe number would be 34.8; a film's efficiency would be 0.0%.", "The remaining notes are on the crystal's structure and ground state.", "Without spin–orbit coupling, a wide gap in r²SCAN of an oxide of Bi is typically within about 10% of the measured edge of absorption."]}, "run_times": {"this_property": ["r²SCAN single point (12 atoms, 72 k-points): 6 s on 4 vCPUs (AMD EPYC).", "HSE06 single point with band energies (12 atoms, 36 k-points, bands at 3 k-points): 16 s on 16 vCPUs (Intel Xeon).", "r²SCAN+SOC single point with band energies (12 atoms, 72 k-points, with a search for the band edges over many further k-points): 7 s on 16 vCPUs (AMD EPYC).", "r²SCAN+SOC single point with independent-particle optics (12 atoms, 100 k-points, 12,500-point k-mesh for the optics, 164 bands): 9.2 min on 16 vCPUs (AMD EPYC).", "r²SCAN single point with independent-particle optics (12 atoms, 100 k-points, 12,500-point k-mesh for the optics, 82 bands): 59 s on 16 vCPUs (AMD EPYC).", "r²SCAN single point with independent-particle optics (12 atoms, 144 k-points, 82 bands, k·p interpolation between the k-points): 33 s on 4 vCPUs (AMD EPYC).", "Together these used 2.9 vCPU-hours."]}}